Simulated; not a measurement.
{"formula": "La2Ni15Cu2", "space_group": "R-3m", "property": "magnetic ground state among collinear orders", "method": {"name": "r²SCAN", "program": "dft", "known_error": "On metals of V to Ni other than oxides and halides in our tests, it told rightly whether a magnet has a net moment or is an antiferromagnet in 82 of 96, made strong magnets' net moments 14% too large on average, and gave moments to 13 of 22 that have no magnetic order. Its competing phases and elements may have used any of our builds. Put on one zero, their energies agreed within 0.13 meV per atom in nine of ten, but about one magnetic run in fifty ended in another state."}, "notes": ["The moments are spins alone, and a site's is that within a sphere whose radius is about 0.4 of its atom's shortest bond.", "A label such as Ni1 counts that element's sites, in the structure's order.", "Moments that are too large can reverse the polarisation's sign, as they do in iron.", "In our tests r²SCAN made most magnetic metals' net moments too large, a few by over half. A weak moment can be several times too large, and even a large one may not be real."], "caution": "Some of these results are doubtful; see the notes after them.", "structure": {"cell": {"a": 8.367, "c": 12.068}, "sites": [["La", "6c", 0, 0, 0.3434], ["Ni", "9d", 0.5, 0, 0.5], ["Ni", "18f", 0.2884, 0, 0], ["Ni", "18h", 0.1642, 0.8358, 0.1776], ["Cu", "6c", 0, 0, 0.0973]], "relaxed_in": "r²SCAN", "starting_structure": "a calculated one from the Alexandria database"}, "values": {"magnetic_order": "ferromagnetic", "kind_of_order_is_decided_in_this_method": true, "net_moment_μB_per_formula_unit": 6.83, "magnetisation_T": 0.33, "site_moments_μB": {"La": -0.1, "Ni1": 0.54, "Ni2": 0.59, "Ni3": 0.5}, "spin_polarisation_at_fermi_level_percent": -69, "list_of_orders": [{"order": "parallel spins", "energy_meV_per_magnetic_atom": 0}, {"order": "spins opposed in half of the Ni1–Ni2 pairs at 2.37 Å and none of the Ni2–Ni2 pairs at 2.41 Å (0.4 μB on Ni)", "energy_meV_per_magnetic_atom": 28}, {"order": "spins opposed in half of the Ni1–Ni2 pairs at 2.37 Å and all of the Ni2–Ni2 pairs at 2.41 Å (0.3 μB on Ni)", "energy_meV_per_magnetic_atom": 29}]}, "ground_state": {"method": "r²SCAN", "program": "dft", "energy_above_hull_meV_per_atom": 25}, "notes_on_the_results": {"notes": ["By their coarse meshes of k-points, the list's energies can be several meV off.", "The polarisation is averaged over about 0.1 eV, and is negative since it favours the minority spin.", "This is the lowest state found from 12 collinear starts. The list's distances and energies, per Ni, are from rougher runs with fewer k-points, on the structure relaxed from parallel spins. With the two compared states relaxed and with the full k-points, the best other state (spins opposed in half of the Ni1–Ni2 pairs at 2.37 Å and all of Ni2–Ni2 at 2.41 Å) lies 26 meV per Ni higher. The list leaves out further states, from +29 up."]}}